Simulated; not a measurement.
{"material": "amorphous In₅₀Ga₃₁W₁₉ oxide", "nominal_atomic_percent": {"Ga": 11.13, "In": 17.95, "O": 64.09, "W": 6.82}, "how_its_cells_were_made": "The learned potential PET-MAD-S 1.6 cooled 6 melts of about 102 atoms (starting temperature 2900 to 3600 K) at 64 to 80 K/ps, with its pressure corrected to DFT's, to 45% of their starting temperature, and then to 300 K in a few ps. VASP, in r²SCAN+rVV10 without spin, then relaxed each glass's atoms and volume at 0 K. Springs kept the hot anions from pairing. So fast a quench leaves more disorder than a real glass has, and the composition may really crystallise or unmix.", "cell": "Number 3 of 6. One cell's values scatter about the glass's.", "atoms_in_the_cell": {"Ga": 12, "In": 18, "O": 66, "W": 7}, "structure": {"method": "A learned potential's quench, last relaxed in r²SCAN+rVV10 by our DFT code.", "cubic_cell_side_angstrom": 11.142, "positions_angstrom": {"Ga": [[0.1, 5.06, 7.5], [6.17, 4.09, 0.45], [4.27, 9.27, 1.97], [5.48, 9.09, 9.01], [7.53, 7.58, 6.55], [6.85, 9.07, 0.23], [1.91, 0.78, 9.63], [6.33, 5.18, 5.74], [5.76, 0.14, 3.48], [6.9, 10.52, 6.24], [6.83, 3.36, 3.27], [2.58, 3.92, 9.84]], "In": [[10.47, 2.77, 9.59], [3.22, 5.52, 7.05], [10.3, 0.06, 7.48], [4.57, 8.5, 5.53], [9.01, 2.8, 5.93], [1.11, 8.28, 6.21], [3.51, 4.21, 1.88], [9.62, 3.59, 2.16], [9.86, 10.53, 10.51], [0.36, 5.61, 11.11], [5.51, 6.62, 2.85], [4.66, 0.93, 0.04], [8.08, 4.87, 8.68], [5.02, 6.41, 10.13], [2.21, 8.77, 10.4], [1.01, 3.36, 4.68], [9.38, 10.13, 4.59], [4.33, 3.03, 4.77]], "O": [[3.92, 8.19, 3.49], [7.54, 10.71, 3.2], [8.27, 10.11, 0.76], [2.68, 3.21, 3.57], [2.95, 10.71, 10.49], [0.74, 7.02, 1.6], [5.93, 6.88, 5.0], [6.49, 4.89, 9.99], [10.17, 5.54, 2.82], [2.94, 8.3, 1.16], [1.53, 1.13, 1.81], [6.79, 1.18, 1.01], [3.71, 1.43, 6.04], [5.86, 8.44, 1.64], [3.02, 2.17, 9.86], [0.2, 6.91, 7.46], [8.87, 6.63, 5.28], [5.9, 1.98, 9.72], [9.41, 8.39, 10.52], [2.22, 4.67, 0.33], [10.25, 3.23, 4.22], [5.46, 10.39, 5.03], [1.66, 9.66, 2.99], [5.02, 5.64, 0.97], [8.57, 0.49, 5.93], [0.12, 0.88, 9.78], [9.67, 1.13, 0.76], [7.52, 4.05, 1.68], [2.84, 5.95, 2.93], [6.32, 0.28, 7.71], [8.44, 2.89, 9.58], [5.93, 8.82, 7.23], [10.53, 3.84, 0.37], [11.08, 9.98, 5.93], [1.78, 0.31, 7.78], [0.82, 4.24, 9.09], [5.25, 4.5, 3.38], [2.74, 9.87, 5.6], [8.81, 7.91, 7.89], [4.78, 2.9, 0.86], [0.82, 7.33, 10.0], [7.9, 9.1, 5.59], [3.64, 5.16, 9.01], [7.5, 4.04, 4.88], [10.23, 0.03, 2.99], [1.49, 4.54, 6.33], [9.82, 5.94, 9.55], [9.54, 4.52, 7.19], [8.36, 2.08, 3.01], [1.14, 1.21, 5.01], [6.93, 5.98, 7.3], [4.73, 4.39, 6.23], [9.79, 8.48, 3.27], [5.78, 1.92, 3.87], [3.93, 8.09, 9.38], [5.74, 10.32, 10.4], [8.64, 0.28, 8.99], [7.62, 6.69, 2.7], [6.59, 7.88, 9.97], [10.99, 9.48, 8.7], [4.55, 11.05, 2.08], [0.42, 9.95, 0.53], [1.04, 7.45, 4.3], [7.26, 2.78, 7.32], [10.47, 2.09, 7.37], [3.03, 7.44, 6.47]], "W": [[10.16, 7.74, 9.05], [7.24, 1.58, 8.66], [9.16, 6.83, 3.54], [0.65, 10.83, 2.09], [1.97, 7.49, 2.76], [8.24, 0.64, 1.8], [2.29, 0.39, 6.07]]}}, "density": {"method": "The volume that VASP's r²SCAN+rVV10 gave after the learned potential's quench.", "known_error": "It was 4% from the measured density (root mean square) in 45 oxide glasses and dense films.", "g_per_cm3": 6.3}, "thermal_conductivity": {"method": "Calculated by the harmonic theory of Allen and Feldman, in r²SCAN+rVV10 without spin, by our plane-wave PAW DFT code. That relaxed the cell's atoms again at its volume, to 0.003 eV/Å, and found its force constants by perturbation theory, at 500 eV and Γ. They were interpolated to 4×4×4 wavevectors, with the long-ranged forces of the Born charges. A mode's diffusivity sums its couplings to the others by the heat flux, and we gave that sum's delta function a Gaussian's standard deviation of 0.97 meV, which is four spacings of the lower half of the modes. The modes have Bose–Einstein statistics, and the structure is frozen at every temperature. Anharmonicity, the long free paths of sound waves, any electrons' heat and a film's interfaces are left out.", "known_error": "It usually reads low, and it failed its check on films. For about 55 bulk oxide glasses at room temperature, it gave a median 0.8 of the measured value, and 0.65 to 1.1 for eight in ten. About a quarter of those were measured as diffusivities, which we multiplied by our own heat capacities. For 19 oxide and nitride films the median was 0.8 too, but that range was 0.5 to 1.6, and it predicted the changes between one laboratory's films no better than assuming none. In–Zn and In–Ga–Zn oxides read 0.45 to 0.75, and no oxide of Hf or Zr could be checked. Other temperatures are nearly unchecked, and the cold values can be much lower still, as Si₃N₄'s was at 100 K.", "at_300_k_w_per_m_k": 0.63, "along_x_y_and_z_at_300_k_w_per_m_k": [0.621, 0.685, 0.583], "by_temperature_w_per_m_k": {"100 K": 0.381, "150 K": 0.486, "200 K": 0.553, "250 K": 0.598, "300 K": 0.63, "400 K": 0.669, "500 K": 0.691, "600 K": 0.704}}, "dielectric_response": {"method": "Perturbation theory in r²SCAN+rVV10 by our DFT code, on a shifted 2×2×2 mesh, with the ions' part from the harmonic modes at Γ. One soft mode can dominate that part in a cell.", "known_error": "These weren't themselves checked against measurements. In 356 oxide cells both constants were a median 2% above those of a method in VASP, whose static constant erred by about 25% against measured oxides. That one was 1.6 to 1.8 times too high for five of nine films with much La or Zr, and only 0.4 to 0.6 of the four highest measured constants, those of Nb₂O₅, SrTa₂O₆, LaLuO₃ and a bismuth borate.", "electronic_dielectric_constant": 3.94, "static_dielectric_constant": 14.4, "mean_born_charges_e": {"Ga": 2.96, "In": 3.41, "O": -2.01, "W": 5.12}}, "run_times": ["r²SCAN+rVV10 relaxation, perturbation theory with a field and Allen–Feldman sums in our DFT code (103 atoms): 709 s on 16 vCPUs (AMD EPYC)."]}